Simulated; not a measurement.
{"subject": "Segregation of F as an interstitial to the coincidence interface of Pnma NiSi(010) with two sheets of graphene", "series": ["Guests as interstitials at the coincidence interface of Pnma NiSi(010) with two sheets of graphene, in which the guest changes", "F as an interstitial at the interfaces of NiSi (MnP type), in which the other material or the faces that meet changes"], "method": "Plane-wave PAW r²SCAN+rVV10, at a cutoff of 570 eV, with no spin–orbit coupling, zero-point energy or entropy. The periodic cell has 214 sites and one guest for every 1.13 nm² of the interface, 7.5 Å from its images. Its size is fixed, and its second interface, whose atoms are held, is 15.1 Å away across the NiSi. The learned potential PET-MAD proposed forms at the interface from 78 starts. r²SCAN+rVV10 relaxed 6 of those forms, mostly the likeliest to be lowest. The perfect crystal, in a cell of 96 sites, was searched likewise. Throughout, the perfect crystal included, the guest is an added atom. It may prefer another sort of site, which isn't compared here. A guest beside a vacancy wasn't tried, and a large one may lie lower there. Nor was it tried on the sites of the C or inside that, where it may lie lower. Relaxations ran to 0.015 eV/Å, looser than the program's default, on 3 k-points with a Gaussian smearing of 0.25 eV. Each energy is a single point on 24 k-points, at a smearing of 0.15 eV, with a search for lower electronic states, extrapolated to no smearing. In those the program solves a few k-points and interpolates to the rest, which isn't its default, and the search's trials take a coarser mesh. The other cells' meshes are about as dense. The other methods are such single points on r²SCAN+rVV10's lowest structures, scaled to their own volume of NiSi: rev-vdW-DF2 (510 eV, lengths × 1.009) and RPBE+D4 (510 eV, lengths × 0.9953). Neighbours are an element's atoms up to 1.25 times as far as its nearest. A segregation energy is a form's energy less that of the guest's lowest form in the perfect crystal, so a negative one means that the interface binds it. Whether the guest would dissolve or precipitate isn't tested.", "known_errors": "In our tests on 6 cases at interfaces, twice the area moved the lowest segregation energy by 0.04 eV on average (8% of the mean size, and at most 0.11 eV), and the change in the work of separation by 0.07 eV on average (8% of the mean size, and at most 0.18 eV). Harder searches on other potentials found a form over 0.05 eV lower, in the bulk or at the interface, in none of 20 random cases, and on the faces in 4 of 20. None of those tests had a compound wire or SiO2. An added guest in a conducting compound has many forms. ", "lab_check": "Too few measurements could be compared to pass or fail our segregation energies at interfaces. Against the only one, a loosely measured enthalpy at Al's interface with Al₂O₃, r²SCAN bound the guest too weakly, by 57% of the measured size.", "clean_interface": {"method": "r²SCAN+rVV10", "surface_cells_of_wire_and_partner": [4, 21], "angle_between_their_shortest_lattice_vectors_deg": 12.6, "wire_strain_percent": 0, "partner_principal_strains_percent": [2.4, 1.0], "wire_thickness_A": 15.1, "partner_thickness_A": 6.9, "wire_atoms_in_a_full_layer": 16, "wire_atoms_added_at_the_interface": 2, "wires_outer_layers": [{"atoms": 18, "spacing_from_the_partners_first_layer_A": 3.51}], "pairs_across_the_interface": {"Ni-C": {"shortest_A": 3.1}, "Si-C": {"shortest_A": 3.19}}, "work_of_separation_J_m2": 0.41, "parted_face": "The faces keep the interface's own arrangement or number of atoms, so they aren't both perfect.", "work_of_adhesion_against_a_perfect_face_J_m2": 0.42, "work_of_parting_one_layer_within_the_wire_J_m2": 3.27, "found_by": "learned potentials' searches over translations and the number of the wire's formula units, with the lowest forms relaxed in r²SCAN+rVV10. The orientation and termination were chosen, and the interface was kept sharp."}, "doubts": ["Some of these results are doubtful; see the notes after them."], "in_the_perfect_crystal": [{"form": "interstitial", "r²SCAN+rVV10": {"nearest_site_of_the_clean_cell_A": 0.8, "guest_to_neighbours_A": {"Si": [1.63], "Ni": [1.98, 2.12]}, "guest_Voronoi_volume_A3": 11.3, "largest_move_of_the_host_A": 0.85, "guest_Bader_charge_e": -0.93}}, {"form": "interstitial", "r²SCAN+rVV10": {"nearest_site_of_the_clean_cell_A": 1.03, "guest_to_neighbours_A": {"Si": [1.67], "Ni": [1.99, 2.14, 2.14]}, "guest_Voronoi_volume_A3": 10.9, "largest_move_of_the_host_A": 0.64, "guest_Bader_charge_e": -0.93, "above_the_lowest_eV": 0.11}}], "at_the_interface": [{"form": "interstitial, 0.6 Å from the plane", "such_places_per_nm2": 0.88, "r²SCAN+rVV10": {"nearest_site_of_the_clean_cell_A": 1.51, "guest_to_neighbours_A": {"Si": [1.6]}, "guest_Voronoi_volume_A3": 18.2, "largest_move_of_the_host_A": 0.15, "guest_Bader_charge_e": -0.92, "segregation_energy_eV": -4.91}}, {"form": "interstitial, 0.5 Å from the plane", "such_places_per_nm2": 0.88, "r²SCAN+rVV10": {"nearest_site_of_the_clean_cell_A": 1.52, "guest_to_neighbours_A": {"Si": [1.6]}, "guest_Voronoi_volume_A3": 18.6, "largest_move_of_the_host_A": 0.19, "guest_Bader_charge_e": -0.92, "segregation_energy_eV": -4.85}}, {"form": "interstitial, 0.5 Å from the plane", "such_places_per_nm2": 0.88, "r²SCAN+rVV10": {"nearest_site_of_the_clean_cell_A": 1.68, "guest_to_neighbours_A": {"Si": [1.62]}, "guest_Voronoi_volume_A3": 16.7, "largest_move_of_the_host_A": 0.22, "guest_Bader_charge_e": -0.92, "segregation_energy_eV": -4.45}}, {"form": "interstitial, 0.5 Å from the plane", "such_places_per_nm2": 0.88, "r²SCAN+rVV10": {"nearest_site_of_the_clean_cell_A": 1.61, "guest_to_neighbours_A": {"Si": [1.62]}, "guest_Voronoi_volume_A3": 17.7, "largest_move_of_the_host_A": 0.32, "guest_Bader_charge_e": -0.92, "segregation_energy_eV": -4.41}}, {"form": "interstitial, 0.5 Å from the plane", "such_places_per_nm2": 0.88, "r²SCAN+rVV10": {"nearest_site_of_the_clean_cell_A": 1.58, "guest_to_neighbours_A": {"Si": [1.65]}, "guest_Voronoi_volume_A3": 16.0, "largest_move_of_the_host_A": 0.22, "guest_Bader_charge_e": -0.9, "segregation_energy_eV": -4.29}}, {"form": "interstitial, 0.5 Å from the plane", "such_places_per_nm2": 0.88, "r²SCAN+rVV10": {"nearest_site_of_the_clean_cell_A": 1.27, "guest_to_neighbours_A": {"Si": [1.62]}, "guest_Voronoi_volume_A3": 16.5, "largest_move_of_the_host_A": 0.43, "guest_Bader_charge_e": -0.93, "segregation_energy_eV": -4.1}}], "lowest_form": {"segregation_energy_eV": {"r²SCAN+rVV10": -4.91, "rev-vdW-DF2": -4.56, "RPBE+D4": -5.25}, "agreement": "The methods agree on the sign. In r²SCAN+rVV10, rev-vdW-DF2 and RPBE+D4 the interface binds the guest. They span 0.69 eV, or 13% of the largest."}, "cohesion": {"method": "The cell is parted between its two materials by 13 Å of vacuum, with a dipole correction, and relaxed. The change in the work of separation is the guest's energy on the faces less that in its lowest form at the interface (Rice and Wang's measure), so a positive one strengthens it and a negative one embrittles it. This is ideal brittle parting, with no plasticity, and it matters only as far as the guest gathers there. r²SCAN+rVV10 relaxed 4 of the potential's forms on the faces. The two materials stay joined at the cell's second interface.", "lab_check": "This sort missed its lab check, of the sign of a guest's effect on adhesion. With the guest in the lowest form that counted on either face, r²SCAN (in some cases r²SCAN+rVV10) had the right sign in 12 of 13 cases where it lowers a measured adhesion, and in 6 of 11 where it raises one (3 of 11 before we found values on oxides' faces unsound, and stopped counting them). With the guest kept on the wire's face those were 9 of 13 and 9 of 11. Most of the measurements are loose, and a bare face can be far more reactive than a real one.", "with_the_guest_on_the_face_of_the_wire": {"form": "added, 1.0 Å beyond the outermost plane of the face of NiSi", "r²SCAN+rVV10": {"guest_to_neighbours_A": {"Si": [1.61]}, "largest_move_of_the_host_A": 0.12, "guest_Bader_charge_e": -0.9, "change_in_work_function_eV": 0.12, "segregation_energy_eV": -5.17}, "change_in_work_of_separation_eV_per_guest": {"r²SCAN+rVV10": -0.26, "rev-vdW-DF2": -0.26, "RPBE+D4": -0.38}, "at_this_coverage": {"r²SCAN+rVV10": {"J_m2": -0.04, "percent_of_the_clean_work": -9.0}}, "agreement": "The methods agree on the sign. In r²SCAN+rVV10, rev-vdW-DF2 and RPBE+D4 it lowers the work of separation of the interface. They span 0.12 eV, or 32% of the largest."}, "with_the_guest_on_the_face_of_the_other_material": {"form": "added, 1.9 Å beyond the outermost plane of the face of C", "r²SCAN+rVV10": {"guest_to_neighbours_A": {"C": [1.51]}, "largest_move_of_the_host_A": 1.42, "guest_Bader_charge_e": -0.59, "change_in_work_function_eV": 0.89, "segregation_energy_eV": -1.23}, "change_in_work_of_separation_eV_per_guest": {"r²SCAN+rVV10": 3.68, "rev-vdW-DF2": 3.35, "RPBE+D4": 3.33}, "at_this_coverage": {"r²SCAN+rVV10": {"J_m2": 0.52, "percent_of_the_clean_work": 126.9}}, "agreement": "The methods agree on the sign. In r²SCAN+rVV10, rev-vdW-DF2 and RPBE+D4 it raises the work of this parting, which isn't the easiest. They span 0.35 eV, or 10% of the largest."}}, "structure": {"about": "The lowest form at the interface, relaxed in r²SCAN+rVV10, in Å, from the guest outwards. The interface is normal to z.", "cell": [[5.098, 5.557, 0.0], [-10.196, 11.113, 0.0], [0.399, -1.539, 21.963]], "atoms": "F 0.00 0.00 0.00; Si 0.29 -0.84 -1.34; C 0.18 1.24 2.39; C 1.24 0.27 2.38; C -1.19 0.80 2.38; C 0.91 -1.14 2.37; C -1.52 -0.61 2.37; C -0.46 -1.58 2.36; Si -2.38 1.37 -1.37; Ni -0.74 0.55 -2.95; Ni -0.64 2.71 -1.44; Ni -0.53 -2.91 -1.51; Si 2.77 1.37 -1.28; Ni 2.01 -2.31 -1.42; Ni 1.87 -0.12 -2.84; C 2.61 0.71 2.34; C 0.51 2.65 2.35; Si 0.93 2.03 -2.89; Si -1.62 -1.56 -2.88; C -2.24 1.77 2.35; C 1.96 -2.11 2.33; Ni 3.59 -0.60 -0.85; C -2.89 -1.05 2.34; C -0.79 -2.99 2.33; Ni 1.87 3.40 -1.42; C 2.93 2.12 2.34; C 1.88 3.09 2.34; C 3.66 -0.26 2.31; C -0.55 3.62 2.34; Ni -3.33 -0.04 -2.86; C -1.92 3.18 2.34; C 3.34 -1.67 2.32; C -3.62 1.33 2.33; C 1.64 -3.52 2.32; C -3.94 -0.08 2.33; C 0.27 -3.96 2.32; Si 0.26 -0.71 -4.55; Si 1.04 -3.56 -2.96; Ni -3.11 3.55 -1.33; Si 3.59 -1.64 -2.95; Si 0.11 4.83 -1.24; Si -1.61 3.95 -3.00; Si -2.36 1.14 -4.56; Si 2.83 -4.35 -1.21; Ni 4.43 0.53 -2.93; Ni -0.65 2.64 -4.61; Ni -0.63 -2.89 -4.52; Ni 1.94 -2.21 -4.58; Si 2.81 1.12 -4.53; Si -4.24 2.17 -2.85; C -0.22 5.03 2.33; Ni 4.61 -2.89 -1.35; C -2.97 4.15 2.33; C 4.39 -2.64 2.33; C -0.19 -0.16 5.64; C -4.67 2.30 2.32; C 2.69 -4.49 2.33; C 0.14 1.25 5.64; C 0.86 -1.13 5.63; C -0.06 -5.37 2.32; C -1.56 -0.60 5.63; Si 5.74 -0.81 -1.17; Ni 1.90 3.34 -4.53; C 1.51 1.70 5.64; C 2.24 -0.69 5.64; C -0.92 2.23 5.64; C -4.35 3.71 2.33; C 4.07 -4.05 2.33; C 0.54 -2.54 5.63; C -2.62 0.37 5.64; C 2.56 0.72 5.64; C -1.89 -2.01 5.63; Ni -0.72 0.54 -6.21; Si -2.12 5.85 -1.04; C -2.29 1.78 5.65; C -0.84 -2.98 5.63; Ni 1.83 -0.12 -6.24; Ni -3.23 3.31 -4.63; C -1.27 6.00 2.34; C -2.65 5.56 2.34; C 5.77 -2.20 2.34; Si -1.58 -1.66 -6.20; Si 0.98 2.06 -6.22; Si 0.23 4.85 -4.59; C 1.83 3.11 5.64; Ni -6.05 2.51 -1.40; Ni 1.84 -5.68 -3.07; C -6.05 1.86 2.33; C -0.59 3.64 5.64; C 3.29 -1.66 5.65; C 2.37 -5.90 2.33; C 0.99 -6.35 2.33; C 1.59 -3.51 5.65; Ni -0.78 6.13 -3.00; C -3.99 -0.07 5.64; Si -5.04 4.60 -1.28; C 0.78 4.08 5.64; Si 2.81 -4.42 -4.66; Ni -3.36 5.39 -3.01; Ni -3.27 -0.15 -6.25; Ni 4.46 -2.92 -4.65; C 2.97 -3.07 5.65; Si 5.33 -0.72 -4.61; C -3.35 2.75 5.66; Si 0.95 -3.48 -6.23; Ni 2.89 -6.53 -0.91; C -1.16 -4.39 5.64; Ni 4.34 -5.10 -2.92; Si 3.50 -1.63 -6.27; C 4.67 -1.21 5.67; C -1.65 4.61 5.66; C -5.40 4.68 2.34; C 5.12 -5.02 2.33; Si -1.60 3.90 -6.26; C 1.27 -4.92 5.66; Si 6.02 -3.57 -3.02; C -5.04 0.90 5.65; Si 6.97 -3.04 -0.84; Ni 4.37 0.56 -6.26; C -3.02 4.17 5.67; C -4.72 2.31 5.66; Si -4.15 2.03 -6.28; C -0.11 -5.36 5.65; Ni -5.76 2.60 -4.66; C -3.70 6.53 2.34; C 6.82 -3.17 2.34; Si 0.22 -0.72 -7.89; C -7.10 2.83 2.34; C 3.42 -6.87 2.34; C 4.02 -4.04 5.67; Si -4.92 4.80 -4.63; Si -2.31 1.12 -7.90; Ni -0.63 2.63 -7.90; C 5.72 -2.19 5.68; C -1.32 6.02 5.66; Si -6.84 3.79 -3.03; Ni 1.90 -2.22 -7.91; Ni -0.64 -2.90 -7.90; Si -2.37 6.65 -4.64; Si 2.78 1.14 -7.91; C 2.32 -5.89 5.67; C 5.39 -3.59 5.68; C -4.07 5.14 5.67; Ni 1.81 -5.69 -6.31; C 3.69 -5.45 5.68; Ni 6.97 -2.27 -4.69; C -5.77 3.28 5.67; Ni 1.93 3.32 -7.89; Ni -0.74 6.08 -6.29; Ni -3.30 5.39 -6.31; Ni -3.19 3.30 -7.93; Ni 4.36 -5.03 -6.32; Si 1.39 0.45 9.10; Ni -0.34 -1.00 9.17; Si 0.24 4.81 -7.92; C -2.37 6.99 5.67; Si 6.04 -3.54 -6.31; C 2.00 -7.30 5.68; Si 2.76 -4.40 -7.94; Si -1.17 2.43 9.11; Ni 4.45 -2.91 -7.94; Si 5.31 -0.73 -7.93; Ni 2.20 -1.67 9.18; Ni -0.72 0.54 -9.55; Si -1.16 -3.12 9.10; Ni 1.82 -0.14 -9.55; C 6.45 -4.57 5.68; Ni -2.90 -1.69 9.18; C 4.75 -6.42 5.68; Si 0.96 2.06 -9.58; Si -3.71 0.43 9.11; Si -1.58 -1.65 -9.58; Si -6.71 3.90 -6.30; Ni -3.27 -0.16 -9.56; Ni -5.74 2.62 -7.94; Si 0.94 -3.50 -9.59; Ni -0.35 4.54 9.19; Si 3.49 -1.64 -9.60; Ni -2.90 3.87 9.18; Ni 4.74 -1.00 9.18; Si 3.92 -3.12 9.11; Si -1.58 3.89 -9.59; C 3.05 -8.27 5.67; Si -4.88 4.79 -7.95; Ni 4.37 0.55 -9.56; Si 1.37 -5.12 9.10; Si -2.33 6.68 -7.94; Si -4.13 2.03 -9.60; Ni -0.24 1.10 10.72; Ni 6.99 -2.25 -7.95; Si -1.90 -0.43 10.71; Si 0.64 -2.26 10.72; Ni 2.32 1.76 10.73; Si 3.19 -0.41 10.72; Ni -2.79 1.75 10.72; Si 0.65 3.28 10.71; Ni 1.81 -5.70 -9.56; Si -6.27 2.44 9.11; Ni -0.72 6.08 -9.56; Ni -3.27 5.39 -9.58; Si -3.72 5.98 9.12; Ni 2.30 -3.78 10.72; Ni -0.25 -4.44 10.72; Ni 4.36 -5.02 -9.57; Si 6.05 -3.53 -9.61; Ni 2.19 -7.24 9.18; Ni -5.34 1.10 10.72; Si -1.90 5.13 10.71; Si -4.46 3.28 10.71; Ni 4.74 -6.56 9.19; Si -6.70 3.91 -9.61; Si 5.73 -2.26 10.71; Ni 4.84 -4.45 10.72; Si 3.18 -5.97 10.71; Ni 7.39 -3.79 10.72"}, "notes_on_the_results": {"doubts": ["In RPBE+D4, in the perfect crystal, the program questioned a state or an energy (dispersion_reference_change)."]}, "run_times": ["r²SCAN+rVV10 stresses of the perfect crystal, for its lattice, in the DFT code (8 atoms): 113 s on 16 vCPUs (AMD EPYC).", "relaxations with the learned potential PET-MAD, which propose the guest's sites, 4 runs (96 to 214 atoms): 247 to 1,539 s each on 16 vCPUs (AMD EPYC).", "r²SCAN+rVV10 relaxation, 13 runs (96 to 97 atoms): 200 to 974 s each on 8 vCPUs (AMD EPYC, Intel Xeon).", "r²SCAN+rVV10 single point, with a search for lower electronic states, in the DFT code, 3 runs (96 to 97 atoms): 545 to 1,189 s each on 8 vCPUs (AMD EPYC, Intel Xeon).", "rev-vdW-DF2 stresses of the perfect crystal, for its lattice, in the DFT code (8 atoms): 86 s on 16 vCPUs (AMD EPYC).", "rev-vdW-DF2 single point, with a search for lower electronic states, in the DFT code, 2 runs (96 to 97 atoms): 613 to 909 s each on 8 vCPUs (Intel Xeon).", "RPBE+D4 stresses of the perfect crystal, for its lattice, in the DFT code (8 atoms): 76 s on 16 vCPUs (AMD EPYC).", "RPBE+D4 single point, with a search for lower electronic states, in the DFT code, 2 runs (96 to 97 atoms): 794 to 815 s each on 8 vCPUs (Intel Xeon).", "r²SCAN+rVV10 relaxation, 8 runs (214 to 215 atoms): 264 to 1,743 s each on 16 vCPUs (AMD EPYC, Intel Xeon).", "r²SCAN+rVV10 single point, with a search for lower electronic states, in the DFT code, 7 runs (214 to 215 atoms): 906 to 2,911 s each on 16 vCPUs (AMD EPYC, Intel Xeon).", "rev-vdW-DF2 single point, with a search for lower electronic states, in the DFT code, 5 runs (214 to 215 atoms): 26 to 54 s each on one H100.", "RPBE+D4 single point, with a search for lower electronic states, in the DFT code, 5 runs (214 to 215 atoms): 24 to 40 s each on one H100.", "r²SCAN+rVV10 relaxation, 7 runs (214 to 215 atoms): 21 to 53 s each on one H100.", "r²SCAN+rVV10 single point, with a search for lower electronic states, in the DFT code, 4 runs (214 to 215 atoms): 74 to 137 s each on one H100."]}